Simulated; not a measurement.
{"material": "amorphous Ta₀.₆Mg₀.₄O₁.₉ on 4H-SiC", "family": "amorphous insulators on GaN and silicon carbide", "design": {"channel": "4H-SiC", "host": "Ta", "guest": "Mg", "share": 0.4, "nitrogen": 0}, "what": "one periodic stack of amorphous Ta₀.₆Mg₀.₄O₁.₉ and 4H-SiC(0001), with two interfaces", "formula": "Mg13Ta20C120H24O75Si120", "method": "Quenched from the melt with the learned potential PET-MAD, and partly relaxed in r²SCAN with the channel's inner planes held. The barriers use this stack's line-up, HSE06 edges for the channel, and dielectric-dependent PBE0 edges for the vibrating glass. The channel is two mirrored halves, whose backs are capped with hydrogen and face each other across a gap.", "check_against_measurements": {"summary": "Barriers for holes were compared with 18 photoemission values from three groups, mostly of simple oxides on GaN. A change of insulator within one group's values was 0.63 eV off, against 1.03 eV for predicting no change, but among the metal oxides alone it was hardly better than predicting no change. Barriers for electrons failed the same check (1.6 eV off, no better than no change), and oxynitrides, the interface's own dipole and the other properties are unchecked.", "properties": {"barrier for holes": {"bar": "missed, with an error in a change of 0.63 eV, where 0.5 was allowed and predicting no change gives 1.03", "least_change_taken_as_resolved": "0.65 eV"}}, "failed": {"barrier for electrons": "an error in a change of 1.63 eV, against a bar of 0.50 and 1.60 for predicting no change"}}, "known_limit": "Against 12 measured cases on GaN and SiC, ten of this method's conduction edges were within about 0.8 eV, as often high as low. MgO's was about 3 eV too low, and that of an oxide of Al and Ti 1.5 eV too high. So a change in the barrier for electrons between insulators was no better than predicting none.", "caveats": ["By our own rule, a cell is partly crystallised if its cations' strongest Bragg peak is over half a perfect crystal's. Glassy ones have 0.15 to 0.4 of it, and some lie between.", "The hybrid's gaps of these glasses can miss those of real films by about 2 eV either way. Silica's is 9.9 eV against a measured 8.9 (Afanas'ev and Stesmans, 2000), and MgO's barriers on GaN are 2.3 eV for holes and 0.1 for electrons, against a measured 1.2 and 2.8 (Supardan and colleagues, 2019)."], "quench_ps": 13.8, "partly_crystallised": false, "strongest_bragg_peak_of_the_cations": 0.297, "barriers_ev": {"electrons": 0.556, "holes": 2.581}, "r2scan_gap_at_one_k_point_ev": 2.395, "largest_force_left_ev_angstrom": 0.413, "structure_from_learned_potential": {"lattice_angstrom": [[9.228, 5.328, 0.0], [-9.228, 5.328, 0.0], [0.0, 0.0, 44.518]], "sites_fractional": [["Si", 0.0042, 0.5022, 0.6165], ["Si", 0.169, 0.838, 0.6148], ["Si", 0.9997, 0.0001, 0.6142], ["Si", 0.1638, 0.3321, 0.614], ["Si", 0.3324, 0.6653, 0.6157], ["Si", 0.3321, 0.1669, 0.6146], ["Si", 0.4937, 0.4924, 0.6161], ["Si", 0.6657, 0.8314, 0.6164], ["Si", 0.4997, 0.999, 0.6171], ["Si", 0.6692, 0.3335, 0.6168], ["Si", 0.8323, 0.6681, 0.616], ["Si", 0.8344, 0.1661, 0.6147], ["C", 0.1677, 0.6694, 0.6018], ["C", 0.3353, 0.0022, 0.6012], ["C", 0.1656, 0.1666, 0.6005], ["C", 0.3315, 0.4984, 0.6012], ["C", 0.5, 0.8318, 0.6023], ["C", 0.5016, 0.3315, 0.6017], ["C", 0.6625, 0.663, 0.6025], ["C", 0.8318, 0.9977, 0.6011], ["C", 0.6675, 0.1669, 0.6022], ["C", 0.8354, 0.5016, 0.603], ["C", 0.9994, 0.8332, 0.6013], ["C", 0.9988, 0.3342, 0.6009], ["Si", 0.1668, 0.6672, 0.5592], ["Si", 0.3341, 0.0004, 0.559], ["Si", 0.1664, 0.1666, 0.5585], ["Si", 0.3333, 0.4999, 0.5589], ["Si", 0.5, 0.833, 0.5595], ["Si", 0.5006, 0.3329, 0.5592], ["Si", 0.6655, 0.6659, 0.5595], ["Si", 0.8327, 0.9994, 0.5588], ["Si", 0.6665, 0.1668, 0.5595], ["Si", 0.8338, 0.5002, 0.5597], ["Si", 0.9998, 0.8331, 0.5589], ["Si", 0.9996, 0.3336, 0.5588], ["C", 0.1667, 0.5, 0.545], ["C", 0.3333, 0.8333, 0.545], ["C", 0.1667, 1.0, 0.545], ["C", 0.3333, 0.3333, 0.545], ["C", 0.5, 0.6667, 0.545], ["C", 0.5, 0.1667, 0.545], ["C", 0.6667, 0.5, 0.545], ["C", 0.8333, 0.8333, 0.545], ["C", 0.6667, 1.0, 0.545], ["C", 0.8333, 0.3333, 0.545], ["C", 0.0, 0.6667, 0.545], ["C", 0.0, 0.1667, 0.545], ["Si", 0.1667, 0.5, 0.5025], ["Si", 0.3333, 0.8333, 0.5025], ["Si", 0.1667, 1.0, 0.5025], ["Si", 0.3333, 0.3333, 0.5025], ["Si", 0.5, 0.6667, 0.5025], ["Si", 0.5, 0.1667, 0.5025], ["Si", 0.6667, 0.5, 0.5025], ["Si", 0.8333, 0.8333, 0.5025], ["Si", 0.6667, 1.0, 0.5025], ["Si", 0.8333, 0.3333, 0.5025], ["Si", 0.0, 0.6667, 0.5025], ["Si", 0.0, 0.1667, 0.5025], ["C", 0.1667, 0.6667, 0.4883], ["C", 0.3333, 0.0, 0.4883], ["C", 0.1667, 0.1667, 0.4883], ["C", 0.3333, 0.5, 0.4883], ["C", 0.5, 0.8333, 0.4883], ["C", 0.5, 0.3333, 0.4883], ["C", 0.6667, 0.6667, 0.4883], ["C", 0.8333, 0.0, 0.4883], ["C", 0.6667, 0.1667, 0.4883], ["C", 0.8333, 0.5, 0.4883], ["C", 0.0, 0.8333, 0.4883], ["C", 0.0, 0.3333, 0.4883], ["Si", 0.1667, 0.6667, 0.4459], ["Si", 0.3333, 0.0, 0.4459], ["Si", 0.1667, 0.1667, 0.4459], ["Si", 0.3333, 0.5, 0.4459], ["Si", 0.5, 0.8333, 0.4459], ["Si", 0.5, 0.3333, 0.4459], ["Si", 0.6667, 0.6667, 0.4459], ["Si", 0.8333, 0.0, 0.4459], ["Si", 0.6667, 0.1667, 0.4459], ["Si", 0.8333, 0.5, 0.4459], ["Si", 0.0, 0.8333, 0.4459], ["Si", 0.0, 0.3333, 0.4459], ["C", 1.0, 0.5, 0.4319], ["C", 0.1667, 0.8333, 0.4319], ["C", 0.0, 0.0, 0.4319], ["C", 0.1667, 0.3333, 0.4319], ["C", 0.3333, 0.6667, 0.4319], ["C", 0.3333, 0.1667, 0.4319], ["C", 0.5, 0.5, 0.4319], ["C", 0.6667, 0.8333, 0.4319], ["C", 0.5, 1.0, 0.4319], ["C", 0.6667, 0.3333, 0.4319], ["C", 0.8333, 0.6667, 0.4319], ["C", 0.8333, 0.1667, 0.4319], ["Si", 1.0, 0.5, 0.3893], ["Si", 0.1667, 0.8333, 0.3893], ["Si", 0.0, 0.0, 0.3893], ["Si", 0.1667, 0.3333, 0.3893], ["Si", 0.3333, 0.6667, 0.3893], ["Si", 0.3333, 0.1667, 0.3893], ["Si", 0.5, 0.5, 0.3893], ["Si", 0.6667, 0.8333, 0.3893], ["Si", 0.5, 1.0, 0.3893], ["Si", 0.6667, 0.3333, 0.3893], ["Si", 0.8333, 0.6667, 0.3893], ["Si", 0.8333, 0.1667, 0.3893], ["C", 0.1667, 0.6667, 0.3752], ["C", 0.3333, 0.0, 0.3752], ["C", 0.1667, 0.1667, 0.3752], ["C", 0.3333, 0.5, 0.3752], ["C", 0.5, 0.8333, 0.3752], ["C", 0.5, 0.3333, 0.3752], ["C", 0.6667, 0.6667, 0.3752], ["C", 0.8333, 0.0, 0.3752], ["C", 0.6667, 0.1667, 0.3752], ["C", 0.8333, 0.5, 0.3752], ["C", 0.0, 0.8333, 0.3752], ["C", 0.0, 0.3333, 0.3752], ["H", 0.1667, 0.6667, 0.3511], ["H", 0.3333, 0.0, 0.3511], ["H", 0.1667, 0.1667, 0.3511], ["H", 0.3333, 0.5, 0.3511], ["H", 0.5, 0.8333, 0.3511], ["H", 0.5, 0.3333, 0.3511], ["H", 0.6667, 0.6667, 0.3511], ["H", 0.8333, 0.0, 0.3511], ["H", 0.6667, 0.1667, 0.3511], ["H", 0.8333, 0.5, 0.3511], ["H", 0.0, 0.8333, 0.3511], ["H", 0.0, 0.3333, 0.3511], ["Si", 0.0031, 0.5031, 0.9996], ["Si", 0.1688, 0.8382, 0.9971], ["Si", 0.9969, 1.0, 0.9987], ["Si", 0.1655, 0.3334, 0.999], ["Si", 0.332, 0.6671, 0.998], ["Si", 0.332, 0.1676, 0.0011], ["Si", 0.5004, 0.5041, 0.9997], ["Si", 0.6691, 0.8384, 0.0017], ["Si", 0.4994, 0.0032, 0.0004], ["Si", 0.6672, 0.3357, 0.0024], ["Si", 0.8329, 0.674, 0.9988], ["Si", 0.8309, 0.1685, 0.0006], ["C", 0.1684, 0.6704, 0.013], ["C", 0.3337, 0.0017, 0.0143], ["C", 0.1639, 0.1674, 0.0135], ["C", 0.3315, 0.5012, 0.0131], ["C", 0.4976, 0.834, 0.0133], ["C", 0.5002, 0.3371, 0.0147], ["C", 0.6658, 0.6692, 0.0146], ["C", 0.8348, 0.0046, 0.0148], ["C", 0.6657, 0.1679, 0.0151], ["C", 0.8356, 0.5051, 0.0129], ["C", 0.0014, 0.8363, 0.0132], ["C", 0.9997, 0.3344, 0.0137], ["Si", 0.1673, 0.6677, 0.0558], ["Si", 0.333, 0.9998, 0.0564], ["Si", 0.1656, 0.1665, 0.0562], ["Si", 0.3328, 0.5003, 0.0561], ["Si", 0.4987, 0.8329, 0.0562], ["Si", 0.4999, 0.334, 0.0568], ["Si", 0.6667, 0.6669, 0.0566], ["Si", 0.8341, 0.001, 0.0568], ["Si", 0.6662, 0.1664, 0.0571], ["Si", 0.8344, 0.5017, 0.0561], ["Si", 0.0005, 0.834, 0.0558], ["Si", 0.0002, 0.3334, 0.0563], ["C", 0.1667, 0.5, 0.0706], ["C", 0.3333, 0.8333, 0.0706], ["C", 0.1667, 1.0, 0.0706], ["C", 0.3333, 0.3333, 0.0706], ["C", 0.5, 0.6667, 0.0706], ["C", 0.5, 0.1667, 0.0706], ["C", 0.6667, 0.5, 0.0706], ["C", 0.8333, 0.8333, 0.0706], ["C", 0.6667, 1.0, 0.0706], ["C", 0.8333, 0.3333, 0.0706], ["C", 0.0, 0.6667, 0.0706], ["C", 0.0, 0.1667, 0.0706], ["Si", 0.1667, 0.5, 0.1131], ["Si", 0.3333, 0.8333, 0.1131], ["Si", 0.1667, 1.0, 0.1131], ["Si", 0.3333, 0.3333, 0.1131], ["Si", 0.5, 0.6667, 0.1131], ["Si", 0.5, 0.1667, 0.1131], ["Si", 0.6667, 0.5, 0.1131], ["Si", 0.8333, 0.8333, 0.1131], ["Si", 0.6667, 1.0, 0.1131], ["Si", 0.8333, 0.3333, 0.1131], ["Si", 0.0, 0.6667, 0.1131], ["Si", 0.0, 0.1667, 0.1131], ["C", 0.1667, 0.6667, 0.1273], ["C", 0.3333, 0.0, 0.1273], ["C", 0.1667, 0.1667, 0.1273], ["C", 0.3333, 0.5, 0.1273], ["C", 0.5, 0.8333, 0.1273], ["C", 0.5, 0.3333, 0.1273], ["C", 0.6667, 0.6667, 0.1273], ["C", 0.8333, 0.0, 0.1273], ["C", 0.6667, 0.1667, 0.1273], ["C", 0.8333, 0.5, 0.1273], ["C", 0.0, 0.8333, 0.1273], ["C", 0.0, 0.3333, 0.1273], ["Si", 0.1667, 0.6667, 0.1697], ["Si", 0.3333, 0.0, 0.1697], ["Si", 0.1667, 0.1667, 0.1697], ["Si", 0.3333, 0.5, 0.1697], ["Si", 0.5, 0.8333, 0.1697], ["Si", 0.5, 0.3333, 0.1697], ["Si", 0.6667, 0.6667, 0.1697], ["Si", 0.8333, 0.0, 0.1697], ["Si", 0.6667, 0.1667, 0.1697], ["Si", 0.8333, 0.5, 0.1697], ["Si", 0.0, 0.8333, 0.1697], ["Si", 0.0, 0.3333, 0.1697], ["C", 1.0, 0.5, 0.1837], ["C", 0.1667, 0.8333, 0.1837], ["C", 0.0, 0.0, 0.1837], ["C", 0.1667, 0.3333, 0.1837], ["C", 0.3333, 0.6667, 0.1837], ["C", 0.3333, 0.1667, 0.1837], ["C", 0.5, 0.5, 0.1837], ["C", 0.6667, 0.8333, 0.1837], ["C", 0.5, 1.0, 0.1837], ["C", 0.6667, 0.3333, 0.1837], ["C", 0.8333, 0.6667, 0.1837], ["C", 0.8333, 0.1667, 0.1837], ["Si", 1.0, 0.5, 0.2262], ["Si", 0.1667, 0.8333, 0.2262], ["Si", 0.0, 0.0, 0.2262], ["Si", 0.1667, 0.3333, 0.2262], ["Si", 0.3333, 0.6667, 0.2262], ["Si", 0.3333, 0.1667, 0.2262], ["Si", 0.5, 0.5, 0.2262], ["Si", 0.6667, 0.8333, 0.2262], ["Si", 0.5, 1.0, 0.2262], ["Si", 0.6667, 0.3333, 0.2262], ["Si", 0.8333, 0.6667, 0.2262], ["Si", 0.8333, 0.1667, 0.2262], ["C", 0.1667, 0.6667, 0.2404], ["C", 0.3333, 0.0, 0.2404], ["C", 0.1667, 0.1667, 0.2404], ["C", 0.3333, 0.5, 0.2404], ["C", 0.5, 0.8333, 0.2404], ["C", 0.5, 0.3333, 0.2404], ["C", 0.6667, 0.6667, 0.2404], ["C", 0.8333, 0.0, 0.2404], ["C", 0.6667, 0.1667, 0.2404], ["C", 0.8333, 0.5, 0.2404], ["C", 0.0, 0.8333, 0.2404], ["C", 0.0, 0.3333, 0.2404], ["H", 0.1667, 0.6667, 0.2644], ["H", 0.3333, 0.0, 0.2644], ["H", 0.1667, 0.1667, 0.2644], ["H", 0.3333, 0.5, 0.2644], ["H", 0.5, 0.8333, 0.2644], ["H", 0.5, 0.3333, 0.2644], ["H", 0.6667, 0.6667, 0.2644], ["H", 0.8333, 0.0, 0.2644], ["H", 0.6667, 0.1667, 0.2644], ["H", 0.8333, 0.5, 0.2644], ["H", 0.0, 0.8333, 0.2644], ["H", 0.0, 0.3333, 0.2644], ["O", 0.2027, 0.1381, 0.7981], ["O", 0.6187, 0.7623, 0.9153], ["O", 0.8395, 0.0051, 0.6979], ["Ta", 0.8253, 0.8196, 0.6815], ["O", 0.3029, 0.5185, 0.9056], ["O", 0.8288, 0.6861, 0.6525], ["O", 0.5733, 0.4382, 0.7022], ["O", 0.3337, 0.1719, 0.965], ["O", 0.315, 0.7221, 0.7818], ["O", 0.6595, 0.8399, 0.7973], ["O", 0.3579, 0.9073, 0.8971], ["Ta", 0.2589, 0.7681, 0.747], ["O", 0.7534, 0.7106, 0.7141], ["O", 0.4665, 0.4589, 0.652], ["Ta", 0.2649, 0.9956, 0.8046], ["O", 0.3131, 0.322, 0.8552], ["Mg", 0.4031, 0.7688, 0.8213], ["Mg", 0.5236, 0.8494, 0.9396], ["O", 0.3158, 0.1676, 0.6514], ["O", 0.074, 0.7238, 0.7528], ["O", 0.0166, 0.8684, 0.6986], ["O", 0.4102, 0.1656, 0.6993], ["Mg", 0.2886, 0.4979, 0.8597], ["O", 0.0238, 0.4993, 0.9632], ["Ta", 0.381, 0.3443, 0.688], ["Ta", 0.6881, 0.3513, 0.6967], ["O", 0.3499, 0.9525, 0.8374], ["O", 0.9132, 0.9828, 0.9071], ["O", 0.2426, 0.6575, 0.8504], ["Ta", 0.6769, 0.1882, 0.9367], ["O", 0.3338, 0.6588, 0.9598], ["O", 0.9302, 0.1511, 0.8033], ["Ta", 0.9166, 0.3437, 0.8754], ["O", 0.7567, 0.1809, 0.8606], ["O", 0.6329, 0.031, 0.909], ["Ta", 0.6288, 0.6722, 0.8138], ["O", 0.0328, 0.0504, 0.8488], ["O", 0.0934, 0.836, 0.8055], ["Ta", 0.6565, 0.3141, 0.7866], ["O", 0.2355, 0.3894, 0.799], ["Mg", 0.0683, 0.1489, 0.929], ["O", 0.5504, 0.5166, 0.785], ["Ta", 0.5375, 0.0402, 0.8714], ["O", 0.0999, 0.6025, 0.9074], ["Ta", 0.1529, 0.4864, 0.9344], ["O", 0.5676, 0.9258, 0.8455], ["Mg", 0.9346, 0.6512, 0.8264], ["O", 0.4838, 0.8999, 0.7296], ["O", 0.1778, 0.8647, 0.6514], ["Ta", 0.1908, 0.7483, 0.8786], ["O", 0.243, 0.1436, 0.9079], ["O", 0.8443, 0.1585, 0.6517], ["Mg", 0.4853, 0.568, 0.9236], ["O", 0.6778, 0.8523, 0.9655], ["O", 0.4702, 0.6275, 0.8371], ["Ta", 0.8067, 0.825, 0.9329], ["O", 0.2064, 0.6368, 0.7134], ["O", 0.5041, 0.9958, 0.6528], ["O", 0.6104, 0.2767, 0.7447], ["O", 0.3169, 0.6459, 0.6522], ["Ta", 0.1761, 0.5176, 0.6812], ["Mg", 0.9246, 0.8688, 0.8711], ["Ta", 0.0901, 0.2071, 0.8247], ["O", 0.1621, 0.3368, 0.9611], ["O", 0.6802, 0.3412, 0.6539], ["O", 0.0016, 0.0043, 0.6515], ["O", 0.0267, 0.5055, 0.653], ["O", 0.0216, 0.332, 0.7003], ["O", 0.5393, 0.4328, 0.9037], ["O", 0.1842, 0.852, 0.9613], ["Mg", 0.3108, 0.018, 0.9372], ["O", 0.8053, 0.4902, 0.7986], ["Mg", 0.4993, 0.3313, 0.9466], ["O", 0.6621, 0.3255, 0.9652], ["Mg", 0.7695, 0.5154, 0.8947], ["O", 0.0695, 0.351, 0.8516], ["O", 0.4997, 0.4986, 0.9631], ["Ta", 0.3986, 0.2619, 0.8832], ["O", 0.51, 0.0098, 0.9627], ["O", 0.8119, 0.174, 0.9635], ["O", 0.0183, 0.3151, 0.9115], ["O", 0.2753, 0.9208, 0.7123], ["Mg", 0.9211, 0.6847, 0.726], ["Mg", 0.732, 0.0349, 0.8148], ["O", 0.3529, 0.993, 0.7666], ["O", 0.1494, 0.3252, 0.651], ["Ta", 0.4759, 0.0673, 0.7279], ["Ta", 0.9979, 0.172, 0.6803], ["O", 0.3142, 0.4692, 0.6976], ["O", 0.9804, 0.9968, 0.962], ["O", 0.0591, 0.7912, 0.8638], ["O", 0.3432, 0.317, 0.7407], ["O", 0.4633, 0.246, 0.8004], ["O", 0.8944, 0.4955, 0.8609], ["O", 0.5016, 0.1783, 0.919], ["O", 0.8352, 0.7112, 0.904], ["O", 0.6747, 0.1635, 0.7976], ["Ta", 0.362, 0.3422, 0.7805], ["Ta", 0.2061, 0.9995, 0.6822], ["O", 0.6791, 0.8386, 0.6538], ["O", 0.7895, 0.7126, 0.8376], ["O", 0.8598, 0.4934, 0.7089], ["O", 0.508, 0.2001, 0.8604], ["O", 0.7895, 0.3476, 0.9104], ["Mg", 0.6577, 0.0025, 0.6766], ["O", 0.8238, 0.6919, 0.9628], ["O", 0.6558, 0.1532, 0.7035], ["O", 0.1664, 0.162, 0.6955]]}, "structure_after_r2scan": {"lattice_angstrom": [[9.228, 5.328, 0.0], [-9.228, 5.328, 0.0], [0.0, 0.0, 44.518]], "sites_fractional": [["Si", 0.0037, 0.5014, 0.6168], ["Si", 0.1689, 0.8374, 0.6151], ["Si", 0.9991, 0.9993, 0.6142], ["Si", 0.1635, 0.3314, 0.614], ["Si", 0.3323, 0.6646, 0.6159], ["Si", 0.3316, 0.1662, 0.6148], ["Si", 0.4938, 0.4923, 0.616], ["Si", 0.6651, 0.831, 0.6162], ["Si", 0.4994, 0.9983, 0.6172], ["Si", 0.6681, 0.3319, 0.6167], ["Si", 0.832, 0.6674, 0.6158], ["Si", 0.8338, 0.1657, 0.6148], ["C", 0.1674, 0.6689, 0.6021], ["C", 0.3348, 0.0015, 0.6014], ["C", 0.1654, 0.166, 0.6007], ["C", 0.3313, 0.498, 0.6013], ["C", 0.4993, 0.8311, 0.6023], ["C", 0.5011, 0.3309, 0.6018], ["C", 0.6625, 0.6627, 0.6025], ["C", 0.8316, 0.9976, 0.6012], ["C", 0.667, 0.1661, 0.6021], ["C", 0.8348, 0.5006, 0.6033], ["C", 0.9995, 0.8326, 0.6014], ["C", 0.9985, 0.3336, 0.6011], ["Si", 0.1668, 0.6672, 0.5594], ["Si", 0.334, 0.0004, 0.5592], ["Si", 0.1663, 0.1664, 0.5586], ["Si", 0.3332, 0.4998, 0.559], ["Si", 0.4998, 0.8327, 0.5596], ["Si", 0.5004, 0.3326, 0.5592], ["Si", 0.6653, 0.6657, 0.5595], ["Si", 0.8326, 0.9993, 0.5589], ["Si", 0.6665, 0.1666, 0.5595], ["Si", 0.8338, 0.5, 0.5598], ["Si", 0.9999, 0.833, 0.559], ["Si", 0.9994, 0.3335, 0.5589], ["C", 0.1667, 0.5, 0.545], ["C", 0.3333, 0.8333, 0.545], ["C", 0.1667, 1.0, 0.545], ["C", 0.3333, 0.3333, 0.545], ["C", 0.5, 0.6667, 0.545], ["C", 0.5, 0.1667, 0.545], ["C", 0.6667, 0.5, 0.545], ["C", 0.8333, 0.8333, 0.545], ["C", 0.6667, 1.0, 0.545], ["C", 0.8333, 0.3333, 0.545], ["C", 0.0, 0.6667, 0.545], ["C", 0.0, 0.1667, 0.545], ["Si", 0.1667, 0.5, 0.5025], ["Si", 0.3333, 0.8333, 0.5025], ["Si", 0.1667, 1.0, 0.5025], ["Si", 0.3333, 0.3333, 0.5025], ["Si", 0.5, 0.6667, 0.5025], ["Si", 0.5, 0.1667, 0.5025], ["Si", 0.6667, 0.5, 0.5025], ["Si", 0.8333, 0.8333, 0.5025], ["Si", 0.6667, 1.0, 0.5025], ["Si", 0.8333, 0.3333, 0.5025], ["Si", 0.0, 0.6667, 0.5025], ["Si", 0.0, 0.1667, 0.5025], ["C", 0.1667, 0.6667, 0.4883], ["C", 0.3333, 0.0, 0.4883], ["C", 0.1667, 0.1667, 0.4883], ["C", 0.3333, 0.5, 0.4883], ["C", 0.5, 0.8333, 0.4883], ["C", 0.5, 0.3333, 0.4883], ["C", 0.6667, 0.6667, 0.4883], ["C", 0.8333, 0.0, 0.4883], ["C", 0.6667, 0.1667, 0.4883], ["C", 0.8333, 0.5, 0.4883], ["C", 0.0, 0.8333, 0.4883], ["C", 0.0, 0.3333, 0.4883], ["Si", 0.1667, 0.6667, 0.4459], ["Si", 0.3333, 0.0, 0.4459], ["Si", 0.1667, 0.1667, 0.4459], ["Si", 0.3333, 0.5, 0.4459], ["Si", 0.5, 0.8333, 0.4459], ["Si", 0.5, 0.3333, 0.4459], ["Si", 0.6667, 0.6667, 0.4459], ["Si", 0.8333, 0.0, 0.4459], ["Si", 0.6667, 0.1667, 0.4459], ["Si", 0.8333, 0.5, 0.4459], ["Si", 0.0, 0.8333, 0.4459], ["Si", 0.0, 0.3333, 0.4459], ["C", 1.0, 0.5, 0.4319], ["C", 0.1667, 0.8333, 0.4319], ["C", 0.0, 0.0, 0.4319], ["C", 0.1667, 0.3333, 0.4319], ["C", 0.3333, 0.6667, 0.4319], ["C", 0.3333, 0.1667, 0.4319], ["C", 0.5, 0.5, 0.4319], ["C", 0.6667, 0.8333, 0.4319], ["C", 0.5, 1.0, 0.4319], ["C", 0.6667, 0.3333, 0.4319], ["C", 0.8333, 0.6667, 0.4319], ["C", 0.8333, 0.1667, 0.4319], ["Si", 1.0, 0.5, 0.3893], ["Si", 0.1667, 0.8333, 0.3893], ["Si", 0.0, 0.0, 0.3893], ["Si", 0.1667, 0.3333, 0.3893], ["Si", 0.3333, 0.6667, 0.3893], ["Si", 0.3333, 0.1667, 0.3893], ["Si", 0.5, 0.5, 0.3893], ["Si", 0.6667, 0.8333, 0.3893], ["Si", 0.5, 1.0, 0.3893], ["Si", 0.6667, 0.3333, 0.3893], ["Si", 0.8333, 0.6667, 0.3893], ["Si", 0.8333, 0.1667, 0.3893], ["C", 0.1667, 0.6667, 0.3752], ["C", 0.3333, 0.0, 0.3752], ["C", 0.1667, 0.1667, 0.3752], ["C", 0.3333, 0.5, 0.3752], ["C", 0.5, 0.8333, 0.3752], ["C", 0.5, 0.3333, 0.3752], ["C", 0.6667, 0.6667, 0.3752], ["C", 0.8333, 0.0, 0.3752], ["C", 0.6667, 0.1667, 0.3752], ["C", 0.8333, 0.5, 0.3752], ["C", 0.0, 0.8333, 0.3752], ["C", 0.0, 0.3333, 0.3752], ["H", 0.1667, 0.6667, 0.3511], ["H", 0.3333, 0.0, 0.3511], ["H", 0.1667, 0.1667, 0.3511], ["H", 0.3333, 0.5, 0.3511], ["H", 0.5, 0.8333, 0.3511], ["H", 0.5, 0.3333, 0.3511], ["H", 0.6667, 0.6667, 0.3511], ["H", 0.8333, 0.0, 0.3511], ["H", 0.6667, 0.1667, 0.3511], ["H", 0.8333, 0.5, 0.3511], ["H", 0.0, 0.8333, 0.3511], ["H", 0.0, 0.3333, 0.3511], ["Si", 0.0036, 0.5011, 0.9995], ["Si", 0.1677, 0.8346, 0.9978], ["Si", 0.9969, 0.9983, 0.9988], ["Si", 0.1662, 0.3315, 0.9995], ["Si", 0.3319, 0.6647, 0.9985], ["Si", 0.3314, 0.1643, 0.0013], ["Si", 0.5005, 0.5009, 0.9993], ["Si", 0.6692, 0.8361, 0.0011], ["Si", 0.4993, 0.0005, 0.0007], ["Si", 0.6667, 0.3334, 0.0021], ["Si", 0.8328, 0.6724, 0.9987], ["Si", 0.8317, 0.1667, 0.0013], ["C", 0.168, 0.6678, 0.0132], ["C", 0.3334, 0.9991, 0.0145], ["C", 0.1641, 0.1653, 0.0135], ["C", 0.3325, 0.4994, 0.0131], ["C", 0.4984, 0.8322, 0.0132], ["C", 0.4998, 0.3344, 0.0145], ["C", 0.6655, 0.6671, 0.0142], ["C", 0.8344, 0.0021, 0.0147], ["C", 0.6658, 0.1664, 0.0151], ["C", 0.8354, 0.5032, 0.0123], ["C", 0.0009, 0.8344, 0.0133], ["C", 0.0001, 0.3329, 0.0138], ["Si", 0.1671, 0.6671, 0.0559], ["Si", 0.3331, 0.9994, 0.0565], ["Si", 0.1655, 0.166, 0.0562], ["Si", 0.3331, 0.5, 0.0561], ["Si", 0.4989, 0.8325, 0.0563], ["Si", 0.4999, 0.3337, 0.0567], ["Si", 0.6664, 0.6665, 0.0564], ["Si", 0.834, 0.0004, 0.0567], ["Si", 0.666, 0.1662, 0.0571], ["Si", 0.8343, 0.5014, 0.056], ["Si", 0.0003, 0.8336, 0.0558], ["Si", 0.0003, 0.3332, 0.0564], ["C", 0.1667, 0.5, 0.0706], ["C", 0.3333, 0.8333, 0.0706], ["C", 0.1667, 1.0, 0.0706], ["C", 0.3333, 0.3333, 0.0706], ["C", 0.5, 0.6667, 0.0706], ["C", 0.5, 0.1667, 0.0706], ["C", 0.6667, 0.5, 0.0706], ["C", 0.8333, 0.8333, 0.0706], ["C", 0.6667, 1.0, 0.0706], ["C", 0.8333, 0.3333, 0.0706], ["C", 0.0, 0.6667, 0.0706], ["C", 0.0, 0.1667, 0.0706], ["Si", 0.1667, 0.5, 0.1131], ["Si", 0.3333, 0.8333, 0.1131], ["Si", 0.1667, 1.0, 0.1131], ["Si", 0.3333, 0.3333, 0.1131], ["Si", 0.5, 0.6667, 0.1131], ["Si", 0.5, 0.1667, 0.1131], ["Si", 0.6667, 0.5, 0.1131], ["Si", 0.8333, 0.8333, 0.1131], ["Si", 0.6667, 1.0, 0.1131], ["Si", 0.8333, 0.3333, 0.1131], ["Si", 0.0, 0.6667, 0.1131], ["Si", 0.0, 0.1667, 0.1131], ["C", 0.1667, 0.6667, 0.1273], ["C", 0.3333, 0.0, 0.1273], ["C", 0.1667, 0.1667, 0.1273], ["C", 0.3333, 0.5, 0.1273], ["C", 0.5, 0.8333, 0.1273], ["C", 0.5, 0.3333, 0.1273], ["C", 0.6667, 0.6667, 0.1273], ["C", 0.8333, 0.0, 0.1273], ["C", 0.6667, 0.1667, 0.1273], ["C", 0.8333, 0.5, 0.1273], ["C", 0.0, 0.8333, 0.1273], ["C", 0.0, 0.3333, 0.1273], ["Si", 0.1667, 0.6667, 0.1697], ["Si", 0.3333, 0.0, 0.1697], ["Si", 0.1667, 0.1667, 0.1697], ["Si", 0.3333, 0.5, 0.1697], ["Si", 0.5, 0.8333, 0.1697], ["Si", 0.5, 0.3333, 0.1697], ["Si", 0.6667, 0.6667, 0.1697], ["Si", 0.8333, 0.0, 0.1697], ["Si", 0.6667, 0.1667, 0.1697], ["Si", 0.8333, 0.5, 0.1697], ["Si", 0.0, 0.8333, 0.1697], ["Si", 0.0, 0.3333, 0.1697], ["C", 1.0, 0.5, 0.1837], ["C", 0.1667, 0.8333, 0.1837], ["C", 0.0, 0.0, 0.1837], ["C", 0.1667, 0.3333, 0.1837], ["C", 0.3333, 0.6667, 0.1837], ["C", 0.3333, 0.1667, 0.1837], ["C", 0.5, 0.5, 0.1837], ["C", 0.6667, 0.8333, 0.1837], ["C", 0.5, 1.0, 0.1837], ["C", 0.6667, 0.3333, 0.1837], ["C", 0.8333, 0.6667, 0.1837], ["C", 0.8333, 0.1667, 0.1837], ["Si", 1.0, 0.5, 0.2262], ["Si", 0.1667, 0.8333, 0.2262], ["Si", 0.0, 0.0, 0.2262], ["Si", 0.1667, 0.3333, 0.2262], ["Si", 0.3333, 0.6667, 0.2262], ["Si", 0.3333, 0.1667, 0.2262], ["Si", 0.5, 0.5, 0.2262], ["Si", 0.6667, 0.8333, 0.2262], ["Si", 0.5, 1.0, 0.2262], ["Si", 0.6667, 0.3333, 0.2262], ["Si", 0.8333, 0.6667, 0.2262], ["Si", 0.8333, 0.1667, 0.2262], ["C", 0.1667, 0.6667, 0.2404], ["C", 0.3333, 0.0, 0.2404], ["C", 0.1667, 0.1667, 0.2404], ["C", 0.3333, 0.5, 0.2404], ["C", 0.5, 0.8333, 0.2404], ["C", 0.5, 0.3333, 0.2404], ["C", 0.6667, 0.6667, 0.2404], ["C", 0.8333, 0.0, 0.2404], ["C", 0.6667, 0.1667, 0.2404], ["C", 0.8333, 0.5, 0.2404], ["C", 0.0, 0.8333, 0.2404], ["C", 0.0, 0.3333, 0.2404], ["H", 0.1667, 0.6667, 0.2644], ["H", 0.3333, 0.0, 0.2644], ["H", 0.1667, 0.1667, 0.2644], ["H", 0.3333, 0.5, 0.2644], ["H", 0.5, 0.8333, 0.2644], ["H", 0.5, 0.3333, 0.2644], ["H", 0.6667, 0.6667, 0.2644], ["H", 0.8333, 0.0, 0.2644], ["H", 0.6667, 0.1667, 0.2644], ["H", 0.8333, 0.5, 0.2644], ["H", 0.0, 0.8333, 0.2644], ["H", 0.0, 0.3333, 0.2644], ["O", 0.1983, 0.1256, 0.7921], ["O", 0.6264, 0.7606, 0.9144], ["O", 0.8391, 0.0039, 0.698], ["Ta", 0.8225, 0.8175, 0.681], ["O", 0.3119, 0.5086, 0.907], ["O", 0.829, 0.6845, 0.6525], ["O", 0.5678, 0.4295, 0.7025], ["O", 0.3329, 0.1627, 0.9651], ["O", 0.3002, 0.6964, 0.7825], ["O", 0.639, 0.8202, 0.7992], ["O", 0.3711, 0.8864, 0.9002], ["Ta", 0.2459, 0.758, 0.7495], ["O", 0.7496, 0.7056, 0.7132], ["O", 0.4679, 0.46, 0.652], ["Ta", 0.2406, 0.9791, 0.8116], ["O", 0.3218, 0.316, 0.8547], ["Mg", 0.4123, 0.7446, 0.8193], ["Mg", 0.5215, 0.8423, 0.9384], ["O", 0.316, 0.1674, 0.6519], ["O", 0.0571, 0.7049, 0.7537], ["O", 0.0129, 0.8641, 0.6983], ["O", 0.4105, 0.1596, 0.6995], ["Mg", 0.2949, 0.4868, 0.862], ["O", 0.0266, 0.4966, 0.963], ["Ta", 0.3785, 0.3409, 0.6871], ["Ta", 0.6755, 0.3347, 0.6965], ["O", 0.332, 0.9282, 0.8439], ["O", 0.931, 0.9795, 0.9049], ["O", 0.2497, 0.6395, 0.8493], ["Ta", 0.6811, 0.1833, 0.9376], ["O", 0.3323, 0.6545, 0.9602], ["O", 0.9306, 0.0881, 0.8179], ["Ta", 0.9208, 0.325, 0.876], ["O", 0.7599, 0.1604, 0.862], ["O", 0.6423, 0.0266, 0.9105], ["Ta", 0.6339, 0.6592, 0.814], ["O", 0.1383, 0.0369, 0.8443], ["O", 0.0869, 0.808, 0.8068], ["Ta", 0.6492, 0.2992, 0.789], ["O", 0.2247, 0.3668, 0.8], ["Mg", 0.0769, 0.1484, 0.9297], ["O", 0.5399, 0.5098, 0.7842], ["Ta", 0.5387, 0.0273, 0.8732], ["O", 0.118, 0.5993, 0.9061], ["Ta", 0.1614, 0.4869, 0.9352], ["O", 0.5578, 0.9092, 0.8463], ["Mg", 0.9315, 0.6297, 0.8278], ["O", 0.4669, 0.8893, 0.7325], ["O", 0.179, 0.8631, 0.652], ["Ta", 0.2079, 0.7446, 0.8761], ["O", 0.2528, 0.1523, 0.9086], ["O", 0.843, 0.1589, 0.6519], ["Mg", 0.4999, 0.5637, 0.9225], ["O", 0.6781, 0.8491, 0.9647], ["O", 0.4813, 0.6083, 0.8392], ["Ta", 0.814, 0.8249, 0.9324], ["O", 0.2035, 0.638, 0.7133], ["O", 0.5034, 0.9951, 0.6528], ["O", 0.597, 0.2636, 0.7478], ["O", 0.3185, 0.6461, 0.6526], ["Ta", 0.1765, 0.5186, 0.6813], ["Mg", 0.941, 0.8593, 0.8706], ["Ta", 0.1191, 0.195, 0.8266], ["O", 0.1644, 0.3336, 0.9617], ["O", 0.6755, 0.3332, 0.6539], ["O", 0.9998, 0.0027, 0.6517], ["O", 0.0261, 0.5045, 0.6534], ["O", 0.0225, 0.3307, 0.7008], ["O", 0.5476, 0.4242, 0.9025], ["O", 0.1814, 0.8438, 0.962], ["Mg", 0.323, 0.0059, 0.9399], ["O", 0.7864, 0.4818, 0.8008], ["Mg", 0.493, 0.3204, 0.9457], ["O", 0.6592, 0.32, 0.9647], ["Mg", 0.7855, 0.5102, 0.8957], ["O", 0.0766, 0.3246, 0.8535], ["O", 0.5005, 0.4914, 0.9626], ["Ta", 0.4063, 0.2521, 0.8829], ["O", 0.5081, 0.0051, 0.9629], ["O", 0.8142, 0.1706, 0.9641], ["O", 0.0239, 0.3096, 0.9123], ["O", 0.2616, 0.9188, 0.7157], ["Mg", 0.9155, 0.6732, 0.7241], ["Mg", 0.727, 0.0188, 0.8177], ["O", 0.3403, 0.9775, 0.7714], ["O", 0.1494, 0.3237, 0.6512], ["Ta", 0.4609, 0.057, 0.7313], ["Ta", 0.9967, 0.1713, 0.6802], ["O", 0.3125, 0.4656, 0.6977], ["O", 0.9804, 0.9952, 0.9618], ["O", 0.0529, 0.7602, 0.8651], ["O", 0.3409, 0.3095, 0.7393], ["O", 0.46, 0.2427, 0.8029], ["O", 0.8951, 0.4728, 0.8604], ["O", 0.5013, 0.1664, 0.9179], ["O", 0.8387, 0.7045, 0.9043], ["O", 0.6875, 0.1592, 0.7995], ["Ta", 0.3589, 0.3298, 0.7789], ["Ta", 0.2043, 0.9961, 0.6828], ["O", 0.677, 0.8374, 0.6538], ["O", 0.8012, 0.715, 0.8372], ["O", 0.8465, 0.476, 0.7094], ["O", 0.5163, 0.1873, 0.86], ["O", 0.7945, 0.3371, 0.9105], ["Mg", 0.6563, 0.0027, 0.6767], ["O", 0.8247, 0.6919, 0.9625], ["O", 0.6432, 0.1399, 0.7061], ["O", 0.1647, 0.1583, 0.6956]]}, "definitions": "The barrier for holes is the channel's valence edge less the insulator's, and that for electrons is the insulator's conduction edge less the channel's. By our own rule, the glass's valence edge passes over one filled level for every 20 anions, which in oxides usually puts it 0.2 to 0.7 eV under the highest, and with nitrogen can put it further. Its conduction edge passes over up to as many empty levels that are spread over fewer than ten atoms.", "run_times": ["r²SCAN and HSE06 on the channel's crystal (8 atoms): 8 s on 16 vCPUs (Intel Xeon).", "melt, quench and vibrations of the glass with PET-MAD, 6 runs (107 atoms): 2,184 to 2,443 s each on 4 vCPUs (AMD EPYC).", "r²SCAN relaxation of the glass in the DFT code, 6 runs (107 atoms): 145 to 549 s each on 16 vCPUs (AMD EPYC, Intel Xeon).", "levels of the glass in the DFT code, once with HSE06 and twice with dielectric-dependent PBE0, 6 runs (107 atoms): 219 to 254 s each on 16 vCPUs (AMD EPYC).", "melt and quench of the insulator on the channel with PET-MAD, 10 runs (276 atoms): 1,076 to 2,020 s each on 16 vCPUs (AMD EPYC).", "r²SCAN relaxation of the stack in the DFT code, 10 runs (372 atoms): 236 to 366 s each on 16 vCPUs (AMD EPYC, Intel Xeon)."]}